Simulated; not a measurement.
{"film": "amorphous In–Ga oxide (In:Ga = 1:2)", "defect": "one added H", "series": "Added H atoms in amorphous In–Ga oxide (In:Ga = 1:2), from site to site", "method": "Plane-wave PAW DFT in our DFT code, at the one k-point (¼, ¼, ¼) and at the film's own fixed lattice. r²SCAN found the structures, with the middle of a smooth cutoff at 330 eV in the searches and then at 540 eV. HSE06, DD-PBE0 and HISS are single points at those structures, at 510 eV. DD-PBE0 has 1/ε∞ = 0.284 of exact exchange, by the film's calculated ε∞, and HISS is a double range-separated hybrid. An even number of electrons was relaxed without spin, and then tested for a lower magnetic state in r²SCAN, but in the hybrids only at saddles with a narrow gap. \"HSE06, relaxed\" is no single point, but has each structure converged again in HSE06. At each charge DFT relaxed starting structures about the site, and for a full shell that stayed there a learned potential proposed more. The lowest form at the site was taken, which needn't be the lowest in the cell. Where hops were searched, it then settled, step by step, into any lower minimum that it reaches with its electrons kept, either over less than 0.2 eV or, if that minimum is no hop away, by a way no higher than its lowest hop. Values are for the settled form unless they say otherwise. H was searched throughout one sphere, of radius 3.5 Å about an O, so its forms lie at different places. At +1 it's a hydroxyl. At −1 it was searched as H⁻ on metal, and separately as a hydroxyl beside two electrons that metals trap within 4.2 Å of the H, and a level takes the lower of those in each method unless it says otherwise. That second search mostly began by drawing two metals together as the O between them made way. It had no learned potential, hops or settling, so how fast its form arises is unknown, and charge 0 wasn't started from it. A formation energy has the Fermi level at the conduction edge, counts O from ½O₂ and H from ½H₂ at rest, and has Kumagai and Oba's correction for a charge's images. A level (q/q′) is the Fermi level at which those charges tie. Levels are counted from the same method's conduction edge in the perfect cell, with its atoms at rest, so a negative one is in the gap and a positive one in the band. That edge is at Γ, from a 2×2×2 mesh. Electrons that spread over more than a quarter of the atoms are the band's, and give no value. Atoms' shares and charges, lengths and harmonic wavenumbers are r²SCAN's. A free energy adds the ideal gas and three modes for each atom that comes or goes, and no other change in the film's vibrations or edges. To see whether the glass itself had relaxed, each full shell's form was undone, with any missing O put back in the best of up to 25 holes. A form one hop away wasn't, and may include such a gain. It's the end of one of the lowest few hops, and others may end lower. In, Ga and Zn count as bonded to O within 2.65, 2.35 and 2.5 Å, and to H within 2.45, 2.2 and 2.25. A bond to O is broken or made if it passes that by 0.15 Å on both sides. Coordinates are in Å from the O, the vacant site, the H or the middle of two H.", "film's_making": "The film is modelled by 8 cubic, periodic and stoichiometric cells of 180 atoms, with no surface and no hydrogen of their own. A learned potential cooled each from a melt, at 10 K/ps from 1,900 to 700 K, at no pressure. r²SCAN relaxed the cells to zero pressure, though a cube keeps a shear stress of about 1 GPa, and aged them: it put a vacancy (neutral, and +2) or a proton at each O, or a hydride beside each metal atom, relaxed, undid that and relaxed again, and kept any form that was over 0.04 eV lower with no O–O or metal–metal bond. A wider search can still find lower ones. A sputtered or ALD film isn't made so, and its structure may differ.", "known_errors": "At 34 sites r²SCAN's search was repeated with twice the effort and another seed. Of their 60 forms, 49 kept their energy within 0.05 eV. Seven came out lower, by up to 0.4 eV (about 30% of r²SCAN's gap), and four higher, by up to 0.75. Forms in five compositions were relaxed again in cells eight times as large, in r²SCAN at the lower cutoff and with no new search. Some bare vacancies then gave their electrons to the band, and fell by 0.4 to 1.5 eV (30% of r²SCAN's gap or more), so the small cell can hold forms that a film wouldn't. They were all three neutral ones whose filled level lay within 0.3 eV of the conduction edge, three of 13 from there to 0.7, and seven of nine at +1 within 0.6, but none of 13 deeper forms. With electrons kept at the defect, 39 levels moved by 0.05 eV (root mean square; 4% of that gap), and 81 formation energies by 0.06, but 20 others, in which more than five atoms move over 0.5 Å, by 0.18 (15%). At the same structures, 16 r²SCAN levels differed in VASP by 0.04 eV, and 40 formation energies by 0.07 (root mean squares; 3 and 5% of the gap). From each method's conduction edge, 29 levels lay on average 0.57 eV higher in r²SCAN than in the RPA with G₀W₀'s edge, and 0.40 higher in HSE06 (19 and 14% of G₀W₀'s gap). DD-PBE0's and HISS's differed from the RPA's by 2 and 5% of it (root mean squares), though their gaps are 17% wider. Those tests were made before the hydroxyl was searched at −1. With about twice the starts its energy stayed within 0.05 eV at 17 of 24 sites, fell at six, by up to 0.3 eV (about 25% of r²SCAN's gap), and rose at one, by 0.4. A site then also starts from the whole cell's other minima, which lowered about one in eight, by a median of 0.3 eV and up to 1.2. Others may be missed by as much. In cells eight times as large, 20 forms with two electrons trapped beside one H were relaxed again too. Five of the nine whose filled level lay over r²SCAN's conduction edge or within 0.3 eV of it gave them to the band, but none of 11 deeper ones. With their electrons kept, their levels moved by 0.05 eV (root mean square; 3% of r²SCAN's gap). With the hydroxyl, 13 r²SCAN levels differed in VASP by 0.02 eV (2% of the gap), and 11 lay on average 0.57 eV over the RPA's, HSE06's 0.36 over, DD-PBE0's 0.04 under and HISS's 0.06 over (19, 12, 1 and 2% of G₀W₀'s gap). The correction for images puts its whole charge at the H, which by a model of two point charges lowers its level by about 0.02 eV.", "lab_check": "We found no measured thermodynamic level or formation energy of this defect in an amorphous film, so those and their trends with composition are unchecked. r²SCAN and HSE06 make H a shallow donor in crystalline ZnO, In₂O₃ and β-Ga₂O₃, as H or muonium is observed to be, while DD-PBE0 and HISS put its (+1/−1) level 0.3 eV under β-Ga₂O₃'s conduction edge. In dense amorphous InGaZnO₄ each method makes the lowest H⁺ stabler than the lowest H⁻ up to the conduction edge, in all eight cells, and in HSE06 no neutral atom was stable at any of 58 sites, as measured carriers and muons imply. A hydroxyl beside two trapped electrons, which was searched after that check, is stabler than the cell's lowest H⁺ at the edge in one of them in DD-PBE0 and HISS, and in none in r²SCAN or HSE06. With no bar set, H⁻'s filled level there (at the 50 or so sites where it stood out from the valence band) was on average 27% shallower in HSE06 than a measured state that grows with H but may be OH's, and 3 to 6% deeper in HISS and DD-PBE0. Five of hydrogen's harmonic wavenumbers in crystalline ZnO and In₂O₃ were 5.3% from measured ones in r²SCAN (root mean square, with the stretches' anharmonicity taken out), which just misses our bar of 5%. HSE06's gap of amorphous InGaZnO₄ is 21% under measured ones, and DD-PBE0's and HISS's are 8 to 9% over.", "cell": {"atoms": "In24 Ga48 O108", "side_Å": 13.04, "film's_density_g/cm³": 5.82}, "site": "cell 5, site 80, an O that was chosen at random, apart from its cell's others", "cell's_gap_eV": {"r²SCAN": 1.83, "HSE06": 2.89, "DD-PBE0": 3.92, "HISS": 3.87, "HSE06, relaxed": 2.94}, "calculated_static_permittivity_in_the_correction": 12.8, "charges": [{"charge": "+1", "starting_structures": "62, of which 28 went to another place or bonding", "hydrogen_is": "a hydroxyl", "hydrogen": [{"nearest_O_Å": 0.984, "next_O_Å": 1.84, "between_those_O_Å": 2.8, "nearest_O's_metals": "In at 2.22 Å (6 O), In at 2.24 Å (7 O), In at 2.35 Å (6 O)", "Bader_charge_e": 0.6}], "from_the_chosen_site_Å": 3.61, "film's_change": {"furthest_move": "In by 0.58 Å", "move_over_0.5_Å": "1 In", "bonds_broken": "1 Ga–O", "bonds_made": "1 In–O and 1 Ga–O"}, "atoms_within_3.5_Å_xyz": "H 0.00 0.00 0.00; O 0.97 0.00 -0.13; O -1.69 -0.26 0.69; Ga -0.54 -1.06 2.07; In 0.98 0.04 -2.38; O 0.12 0.64 2.52; O -1.21 -0.50 -2.33; In 1.92 1.24 1.45; O 0.47 -2.47 1.27; O -0.06 1.94 -2.05; In 2.15 -2.01 0.07; O 1.14 -2.12 -1.92; In -2.77 -1.10 -0.88; Ga -0.34 3.01 -0.68; O 0.86 2.94 0.78; In -2.75 1.38 1.34; O -1.46 -2.94 -0.69; O 3.41 -0.35 0.65; O -1.74 2.98 0.56", "H's_wavenumbers_cm⁻¹": [3355, 1093, 920], "formation_energy_eV": {"r²SCAN": -0.77, "HSE06": -0.47, "DD-PBE0": -0.04, "HISS": -0.08, "HSE06, relaxed": -0.43}, "of_which_the_images'_correction_in_r²SCAN_eV": 0.11, "to_add_for_a_free_energy_eV": {"for its H, against 0.05 bar of H₂": {"100 °C": 0.45, "250 °C": 0.58}}}, {"charge": "0", "searched_without": "any start from the hydroxyl beside trapped electrons, which with one electron may be a form too, and the lowest", "starting_structures": "2, of which 2 gave electrons to the conduction band", "no_form": "r²SCAN found none here, and the hybrids weren't tried."}, {"charge": "−1", "searched_as": "H⁻ on metal", "starting_structures": "45, of which 9 went to another place or bonding and 7 gave electrons to the conduction band", "hydrogen_is": "H on metal", "hydrogen": [{"nearest_O_Å": 2.406, "its_metals": "Ga at 1.69 Å (4 O), In at 1.91 Å (5 O)", "Bader_charge_e": -0.47}], "from_the_chosen_site_Å": 2.83, "film's_change": {"furthest_move": "O by 1.13 Å", "move_over_0.5_Å": "5 O", "bonds_broken": "1 In–O and 2 Ga–O", "bonds_made": "2 Ga–O"}, "atoms_within_3.5_Å_xyz": "H 0.00 0.00 0.00; Ga 1.04 0.31 -1.30; In -1.35 0.64 1.19; O 1.67 -1.45 -0.95; O -1.16 2.28 -0.14; O -0.32 0.68 -2.56; O 1.85 1.93 -0.55; O 1.84 -0.89 1.90; O -2.81 -0.62 0.25; O 0.49 1.53 2.42; O -0.91 -2.84 0.54; O -0.97 -0.71 2.82; Ga 0.48 -3.03 -0.71; Ga 0.43 3.17 -0.24; In 0.29 -2.36 2.21; O -0.80 -2.64 -2.10; Ga 2.20 0.77 2.61", "H's_wavenumbers_cm⁻¹": [1667, 936, 642], "highest_filled_Kohn–Sham_level_with_over_8%_on_H,_where_near_or_over_the_valence_edge_eV": {"r²SCAN": -1.65, "HSE06": -2.56, "DD-PBE0": -3.56, "HISS": -3.42, "HSE06, relaxed": -2.58}, "formation_energy_eV": {"r²SCAN": 0.66, "HSE06": 0.58, "DD-PBE0": 0.14, "HISS": 0.19, "HSE06, relaxed": 0.55}, "of_which_the_images'_correction_in_r²SCAN_eV": 0.09, "to_add_for_a_free_energy_eV": {"for its H, against 0.05 bar of H₂": {"100 °C": 0.32}}}, {"charge": "−1", "searched_as": "a hydroxyl beside two trapped electrons", "starting_structures": "100, of which 52 gave electrons to the conduction band, 9 went to another place or bonding and 5 trapped their charge elsewhere in the film", "hydrogen_is": "a hydroxyl", "hydrogen": [{"nearest_O_Å": 0.998, "next_O_Å": 1.56, "between_those_O_Å": 2.55, "nearest_O's_metals": "In at 2.14 Å (5 O), In at 2.30 Å (5 O), Ga at 2.34 Å (6 O)", "Bader_charge_e": 0.61}], "trapped_electrons": {"of_the_highest_filled_level": "In with 5 O has 23% (and gains 0.68 e), In with 4 O has 14% (and gains 0.36 e)", "closest_of_those_metals": "In–In at 2.92 Å, against 3.61 in the perfect film"}, "from_the_chosen_site_Å": 1.46, "film's_change": {"furthest_move": "O by 1.02 Å", "move_over_0.5_Å": "4 O and 2 In", "bonds_broken": "5 In–O and 2 Ga–O", "bonds_made": "5 In–O and 2 Ga–O"}, "atoms_within_3.5_Å_xyz": "H 0.00 0.00 0.00; O -0.94 0.33 -0.10; O 1.41 -0.66 -0.09; In 0.23 -2.35 -0.73; In -0.49 1.88 1.55; In -1.21 0.33 -2.22; O -1.53 -2.32 0.47; Ga -2.53 -0.82 1.19; O 0.77 0.82 -2.77; Ga 2.67 -0.75 1.28; In 2.53 0.15 -1.72; O -0.88 -1.80 -2.55; O 2.12 0.29 2.66; O -1.34 -1.36 2.83; O -2.64 0.95 2.00", "H's_wavenumbers_cm⁻¹": [2993, 1267, 1002], "trapped_electrons'_Kohn–Sham_level_eV": {"r²SCAN": -0.43, "HSE06": -1.0, "DD-PBE0": -1.89, "HISS": -1.49, "HSE06, relaxed": -1.04}, "formation_energy_eV": {"r²SCAN": 0.96, "HSE06": 0.65, "DD-PBE0": 0.22, "HISS": 0.35, "HSE06, relaxed": 0.61}, "of_which_the_images'_correction_in_r²SCAN_eV": 0.05, "relaxed_at_+1,_in_r²SCAN_at_the_lower_cutoff": {"over_the_form_given_at_+1_eV": 0.73, "film's_furthest_atom_from_its_first_place_Å": 0.61}}], "level_(+1/−1)_from_the_conduction_edge_eV": {"r²SCAN": 0.71, "HSE06": 0.53, "DD-PBE0": 0.09, "HISS": 0.13, "HSE06, relaxed": 0.49}, "that_level_with_each_form_at_−1_eV": {"searched as H⁻ on metal": {"r²SCAN": 0.71, "HSE06": 0.53, "DD-PBE0": 0.09, "HISS": 0.13, "HSE06, relaxed": 0.49}, "searched as a hydroxyl beside two trapped electrons": {"r²SCAN": 0.87, "HSE06": 0.56, "DD-PBE0": 0.13, "HISS": 0.21, "HSE06, relaxed": 0.52}}, "stable_charge_at_the_conduction_edge,_before_any_hop": {"r²SCAN": "+1", "HSE06": "+1", "DD-PBE0": "+1", "HISS": "+1", "HSE06, relaxed": "+1"}, "those_methods_agree_on_it": true, "notes": ["At charge +1, it settled outside the places or the bonding that were searched, and the values are for where it went.", "In the first form at −1, the film doesn't go back once the defect is undone, but in r²SCAN stays 0.08 eV over where it began.", "In the second form at −1, the film doesn't go back once the defect is undone, but in r²SCAN stays 0.08 eV over where it began."], "note_on_the_runs": "A run of rough relaxations has up to four, with the time of all and the steps of the longest.", "run_times": ["rough r²SCAN relaxations of a search, in our DFT code, 61 runs (180 to 181 atoms): 89 to 2,063 s each on 4 vCPUs (AMD EPYC, Intel Xeon).", "relaxations with a learned potential, and not DFT, 2 runs (181 atoms): 7 to 9 s each on one shared H100.", "r²SCAN relaxation and single point, in our DFT code, 6 runs (180 to 181 atoms): 256 to 390 s each on 8 vCPUs (AMD EPYC, AMD EPYC 9755, Intel Xeon).", "single points in HSE06, DD-PBE0, HISS, with the search for lower states, in our DFT code, 4 runs (180 to 181 atoms): 41 to 67 s each on one H100.", "HSE06 relaxation and single point, in our DFT code, 4 runs (180 to 181 atoms): 23 to 30 s each on one H100.", "r²SCAN force constants by finite differences, in our DFT code, 3 runs (181 atoms): 208 to 677 s each on 8 vCPUs (AMD EPYC, AMD EPYC 9755).", "the molecule H₂ in each method, in our DFT code (2 atoms): 43 s on one H200.", "single points in r²SCAN, HSE06, DD-PBE0, HISS, with the search for lower states, in our DFT code (180 atoms): 138 s on one H100.", "single points in HSE06, with the search for lower states, in our DFT code (180 atoms): 41 s on one H100."]}